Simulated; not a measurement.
{"formula": "C26H24Cl2CoN4O8", "space_group": "P-1", "property": "electric field gradients and quadrupole couplings", "method": {"name": "r²SCAN+rVV10", "program": "dft", "known_error": "In our tests on 74 crystals, none a known magnet or with a U, 83 quadrupole couplings lay typically 10% from the measured ones, but small ones can be far off, and in four salts with nearly degenerate d orbitals Fe's Mössbauer splittings were mostly 1.6 to 3 times too large."}, "notes": ["The gradients are for atoms at rest. Vzz is the tensor's principal value of largest size. A coupling is the size of eQVzz/h, for the isotope's tabulated quadrupole moment Q (Stone, IAEA, INDC(NDS)-0833, 2021). A site's number counts its element's sites in the structure's order.", "The gradients are those of the magnetic state, whose order, uneven filling of the orbitals or slight distortion can give a site a gradient or an asymmetry that the structure's symmetry forbids. Where it makes a site's atoms differ, the largest is given. An NQR line leaves out the hyperfine field of that order, which would split it.", "Our tests had no ²H, and no ¹⁴N in a molecule. Where water or a CH₃, NH₃ or NH₄ group turns, a measured coupling is an average, and can be far smaller.", "The remaining notes are on the crystal's structure and ground state.", "Without a U, the gap in r²SCAN+rVV10 of a compound with moments on an open d shell can be several times too narrow.", "r²SCAN+rVV10 can choose the wrong magnetic order, or give one to a crystal that really has none."], "caution": "Some of these results are doubtful; see the notes after them.", "structure": {"cell": {"a": 7.601, "b": 9.771, "c": 9.684, "alpha": 77.49, "beta": 85.01, "gamma": 71.04}, "sites": [["N", "2i", 0.0059, 0.783, 0.0859], ["N", "2i", 0.3407, 0.5604, 0.8535], ["H", "2i", 0.0108, 0.6087, 0.7462], ["H", "2i", 0.0442, 0.8159, 0.4886], ["H", "2i", 0.1492, 0.2657, 0.6509], ["H", "2i", 0.2331, 0.8946, 0.8318], ["H", "2i", 0.2509, 0.1755, 0.9981], ["H", "2i", 0.2595, 0.4673, 0.29], ["H", "2i", 0.2604, 0.7235, 0.1789], ["H", "2i", 0.2433, 0.6431, 0.7922], ["H", "2i", 0.3677, 0.8439, 0.9615], ["H", "2i", 0.4155, 0.0639, 0.2246], ["H", "2i", 0.4388, 0.5906, 0.8945], ["H", "2i", 0.3944, 0.8478, 0.6391], ["Co", "1a", 0, 0, 0], ["C", "2i", 0.0081, 0.4985, 0.7942], ["C", "2i", 0.0493, 0.0877, 0.2668], ["C", "2i", 0.0984, 0.1764, 0.4792], ["C", "2i", 0.1401, 0.2576, 0.9343], ["C", "2i", 0.1458, 0.6849, 0.165], ["C", "2i", 0.1439, 0.5434, 0.2267], ["C", "2i", 0.1536, 0.3971, 0.8767], ["C", "2i", 0.1725, 0.1211, 0.3578], ["C", "2i", 0.2048, 0.2234, 0.5566], ["C", "2i", 0.3209, 0.4298, 0.9121], ["C", "2i", 0.3562, 0.1102, 0.3165], ["C", "2i", 0.3846, 0.2175, 0.5096], ["C", "2i", 0.4629, 0.1599, 0.3913], ["O", "2i", 0.1229, 0.0024, 0.1817], ["O", "2i", 0.1235, 0.8476, 0.7229], ["O", "2i", 0.271, 0.9281, 0.9119], ["O", "2i", 0.4358, 0.336, 0.9969], ["Cl", "2i", 0.4851, 0.7153, 0.399]], "relaxed_in": "r²SCAN+rVV10", "starting_structure": "a measured one from the Crystallography Open Database"}, "values": {"sites": {"N1": {"Vzz_1e21_V_per_m2": -7.5, "asymmetry": 0.23, "isotope": "14N", "quadrupole_coupling_size_MHz": 3.71, "highest_NQR_line_MHz": 3.0}, "N2": {"Vzz_1e21_V_per_m2": -5.66, "asymmetry": 0.37, "isotope": "14N", "quadrupole_coupling_size_MHz": 2.8, "highest_NQR_line_MHz": 2.36}, "H1": {"Vzz_1e21_V_per_m2": 2.81, "asymmetry": 0.06, "isotope": "2H", "quadrupole_coupling_size_MHz": 0.194, "highest_NQR_line_MHz": 0.149}, "H2": {"Vzz_1e21_V_per_m2": 2.83, "asymmetry": 0.04, "isotope": "2H", "quadrupole_coupling_size_MHz": 0.196, "highest_NQR_line_MHz": 0.149}, "H3": {"Vzz_1e21_V_per_m2": 2.96, "asymmetry": 0.07, "isotope": "2H", "quadrupole_coupling_size_MHz": 0.205, "highest_NQR_line_MHz": 0.157}, "H4": {"Vzz_1e21_V_per_m2": 2.64, "asymmetry": 0.16, "isotope": "2H", "quadrupole_coupling_size_MHz": 0.183, "highest_NQR_line_MHz": 0.144}, "H5": {"Vzz_1e21_V_per_m2": 2.8, "asymmetry": 0.05, "isotope": "2H", "quadrupole_coupling_size_MHz": 0.193, "highest_NQR_line_MHz": 0.148}, "H6": {"Vzz_1e21_V_per_m2": 2.85, "asymmetry": 0.06, "isotope": "2H", "quadrupole_coupling_size_MHz": 0.197, "highest_NQR_line_MHz": 0.151}, "H7": {"Vzz_1e21_V_per_m2": 2.79, "asymmetry": 0.08, "isotope": "2H", "quadrupole_coupling_size_MHz": 0.193, "highest_NQR_line_MHz": 0.149}, "H8": {"Vzz_1e21_V_per_m2": 3.25, "asymmetry": 0.17, "isotope": "2H", "quadrupole_coupling_size_MHz": 0.225, "highest_NQR_line_MHz": 0.178}, "H9": {"Vzz_1e21_V_per_m2": 3.83, "asymmetry": 0.09, "isotope": "2H", "quadrupole_coupling_size_MHz": 0.265, "highest_NQR_line_MHz": 0.204}, "H10": {"Vzz_1e21_V_per_m2": 2.85, "asymmetry": 0.04, "isotope": "2H", "quadrupole_coupling_size_MHz": 0.197, "highest_NQR_line_MHz": 0.149}, "H11": {"Vzz_1e21_V_per_m2": 3.02, "asymmetry": 0.19, "isotope": "2H", "quadrupole_coupling_size_MHz": 0.209, "highest_NQR_line_MHz": 0.166}, "H12": {"Vzz_1e21_V_per_m2": 2.77, "asymmetry": 0.07, "isotope": "2H", "quadrupole_coupling_size_MHz": 0.191, "highest_NQR_line_MHz": 0.147}, "Co": {"Vzz_1e21_V_per_m2": -12.4, "asymmetry": 0.94, "isotope": "59Co", "quadrupole_coupling_size_MHz": 126, "highest_NQR_line_MHz": 24.5}, "C1": {"Vzz_1e21_V_per_m2": 3.87, "asymmetry": 0.05}, "C2": {"Vzz_1e21_V_per_m2": 3.69, "asymmetry": 0.38}, "C3": {"Vzz_1e21_V_per_m2": 3.27, "asymmetry": 0.01}, "C4": {"Vzz_1e21_V_per_m2": 3.47, "asymmetry": 0.73}, "C5": {"Vzz_1e21_V_per_m2": 3.3, "asymmetry": 0.76}, "C6": {"Vzz_1e21_V_per_m2": 3.05, "asymmetry": 0.02}, "C7": {"Vzz_1e21_V_per_m2": 2.34, "asymmetry": 0.49}, "C8": {"Vzz_1e21_V_per_m2": 2.3, "asymmetry": 0.44}, "C9": {"Vzz_1e21_V_per_m2": 2.51, "asymmetry": 0.26}, "C10": {"Vzz_1e21_V_per_m2": 3.61, "asymmetry": 0.26}, "C11": {"Vzz_1e21_V_per_m2": 3.43, "asymmetry": 0.06}, "C12": {"Vzz_1e21_V_per_m2": -3.79, "asymmetry": 0.58}, "C13": {"Vzz_1e21_V_per_m2": 2.7, "asymmetry": 0.33}, "O1": {"Vzz_1e21_V_per_m2": -11.7, "asymmetry": 0.74, "isotope": "17O", "quadrupole_coupling_size_MHz": 7.24, "highest_NQR_line_MHz": 2.0}, "O2": {"Vzz_1e21_V_per_m2": -12.2, "asymmetry": 0.62, "isotope": "17O", "quadrupole_coupling_size_MHz": 7.55, "highest_NQR_line_MHz": 2.13}, "O3": {"Vzz_1e21_V_per_m2": -11.8, "asymmetry": 0.93, "isotope": "17O", "quadrupole_coupling_size_MHz": 7.31, "highest_NQR_line_MHz": 1.95}, "O4": {"Vzz_1e21_V_per_m2": -14.2, "asymmetry": 0.51, "isotope": "17O", "quadrupole_coupling_size_MHz": 8.77, "highest_NQR_line_MHz": 2.52}, "Cl": {"Vzz_1e21_V_per_m2": 34.6, "asymmetry": 0.12, "Vzz_axis": "towards a neighbouring C", "isotope": "35Cl", "quadrupole_coupling_size_MHz": 68.4, "highest_NQR_line_MHz": 34.3}}}, "ground_state": {"method": "r²SCAN+rVV10", "program": "dft", "energy_above_hull_meV_per_atom": 211, "magnetic_order": "ferromagnetic", "kind_of_order_is_decided_in_this_method": false}, "notes_on_the_results": {"notes": ["By Löwdin's projections, Cl's p orbital along the axis of Vzz holds 1.28 electrons, and the two across it 1.94 each on average. These counts move charge from anions to cations, so they compare only between sites with like neighbours, and to about 0.03 electron. In our tests such counts followed large changes of a gradient, but not always those of about 10%.", "Where the asymmetry is near 1, Vzz's sign and axis say little.", "The remaining notes are on the crystal's structure and ground state.", "Its volume ends 6% smaller than in the measured structure from which it began. The calculation leaves out thermal and zero-point expansion.", "The magnetic order is undecided, since the lowest states are too close to rank with confidence. The spins lie 7.6 Å or more apart and hardly couple, so they would be paramagnetic at all but the lowest temperatures.", "With one of its ions in another spin state, the crystal lies about as low, and the real one may be in that state."]}, "run_times": {"this_property": ["r²SCAN+rVV10 single point with electric field gradients (65 atoms, 60 k-points, spin-polarised): 2.2 min on 16 vCPUs (AMD EPYC).", "r²SCAN+rVV10 single point (65 atoms, 60 k-points, spin-polarised): 1.8 min on 16 vCPUs (AMD EPYC).", "Together these used 63 vCPU-minutes."]}}